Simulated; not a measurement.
{"formula": "ScMg2Sn", "space_group": "P4/mmm", "property": "relaxed structure and formation energy", "method": {"name": "r²SCAN", "program": "dft", "known_error": "On alloys and other crystals with few anions or none in our tests, it missed measured formation enthalpies by 0.05 eV per atom and volumes by 1.5% on average. Its competing phases and elements may have used one too. Put on one zero, their energies agreed within 0.13 meV per atom in nine of ten, but about one magnetic run in fifty ended in another state."}, "notes": ["A learned potential took the relaxation's first steps, and DFT finished it. No distortion of lower symmetry was looked for, except any that an order of spins or orbitals brings, so the crystal may be unstable against one.", "The values with spin–orbit coupling rest on a further run, with no atom moved. All the others leave it out.", "The hull is built from a list of measured and predicted phases of these elements, in the same method. Most of those were relaxed by a learned potential and then loosely by DFT, which in a few left the potential's cell as it was.", "In our tests the cohesive energies of 22 transition metals missed by 0.4 eV per atom on average, and a compound carries its elements' errors in proportion.", "The states at the Fermi level are averaged over about 0.1 eV.", "The formation energy is relative to hcp Sc (ferromagnetic in r²SCAN, unlike the real metal; the moments lower that metal by about 40 meV per Sc atom), hcp Mg and grey Sn.", "Our list of phases has no other structure of this formula, so none was compared.", "r²SCAN puts grey tin, the reference for Sn, about 0.1 eV per atom too far below white tin, the metal (against the real difference in Mehl et al., arXiv:2010.07168). So a metal's formation energy can be about 0.1 eV too high for each Sn atom, as our fit to measured intermetallics also finds, with a wide scatter. That changes its energy above the hull only where elemental Sn is a competing phase."], "structure": {"cell": {"a": 4.357, "c": 4.566}, "sites": [["Sc", "1a", 0, 0, 0], ["Mg", "2e", 0, 0.5, 0.5], ["Sn", "1c", 0.5, 0.5, 0]], "relaxed_in": "r²SCAN", "before_relaxation": {"source": "a calculated one from the Open Quantum Materials Database", "space_group": "P4/mmm", "cell": {"a": 4.361, "c": 4.584}, "sites": [["Sc", "1a", 0, 0, 0], ["Mg", "2e", 0, 0.5, 0.5], ["Sn", "1c", 0.5, 0.5, 0]]}}, "values": {"formation_energy_eV_per_atom": -0.404, "energy_above_hull_meV_per_atom": 0, "cohesive_energy_eV_per_atom": 3.08, "band_gap_eV": 0.0, "states_at_fermi_level_per_eV_per_atom": 0.35, "unenhanced_sommerfeld_coefficient_mJ_per_K2_per_mol_of_atoms": 0.82, "density_g_per_cm3": 4.07, "volume_Å3_per_atom": 21.67, "magnetic_order": "none", "formation_energy_with_spin_orbit_eV_per_atom": -0.404, "band_gap_with_spin_orbit_eV": 0.0, "states_at_fermi_level_with_spin_orbit_per_eV_per_atom": 0.35, "dimensions_of_bonding": 3, "is_polar": false, "nearest_neighbours_Å": {"Mg–Mg": 3.08, "Sc–Sn": 3.08}, "neighbours": {"Sc": "4 Sn at 3.08 Å and 8 Mg at 3.16 Å", "Mg": "4 Mg at 3.08 Å, 4 Sc at 3.16 Å and 4 Sn at 3.16 Å [cuboctahedron]", "Sn": "4 Sc at 3.08 Å and 8 Mg at 3.16 Å [cuboctahedron]"}, "lowest_mixture_of_other_formulas": [{"formula": "ScMgSn", "space_group": "I4/mmm", "share_of_atoms": 0.75, "formation_energy_eV_per_atom": -0.531, "structure_is_from": "our own calculations"}, {"formula": "Mg", "share_of_atoms": 0.25}], "energy_above_that_mixture_meV_per_atom": -6}, "notes_on_the_results": {"notes": ["The relaxed crystal is itself among the listed phases, one from OQMD.", "No lower state came from starting with parallel or opposed spins."]}, "run_times": {"relaxation_and_ground_state": ["The learned potential PET-MAD, first guess at the structure, which DFT may not use (4 atoms): 9 s on 4 vCPUs (Intel Xeon).", "r²SCAN single point, 12 runs: from 6 s (4 atoms, 96 k-points, spin-polarised) to 11 s (8 atoms, 192 k-points, spin-polarised, light settings) on 4 vCPUs (AMD EPYC), summing to 96 s.", "r²SCAN relaxation (4 atoms, 432 k-points, 5 steps): 10 s on 4 vCPUs (AMD EPYC).", "r²SCAN relaxation (4 atoms, 2,420 k-points, 4 steps): 9 s on 16 vCPUs (AMD EPYC).", "r²SCAN single point with band energies (4 atoms, 490 k-points, bands at 238 k-points): 9 s on 4 vCPUs (AMD EPYC).", "r²SCAN single point with density of states (4 atoms, 13×13×13 k-mesh): 14 s on 4 vCPUs (AMD EPYC).", "r²SCAN+SOC single point with density of states (4 atoms, 13×13×13 k-mesh): 13 s on 16 vCPUs (AMD EPYC).", "Together these used 15 vCPU-minutes."]}}